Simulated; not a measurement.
{"formula": "CuMoO4", "space_group": "P-1", "property": "band gap and magnetic moments under pressure", "method": {"name": "r²SCAN, from cells of slightly less and more volume with the shape and atoms relaxed, at 0 K", "program": "dft", "known_error": "In our tests of r²SCAN on nine mostly stiff crystals without moments, the gap's dE/d ln V was on average 1.0 eV from the measured one and its dE/dP 7 meV per GPa, though a soft crystal's error per GPa can be many times that, and those tests say nothing of a magnet's slopes."}, "notes": ["The remaining notes are on the crystal's structure and ground state.", "A crystal with this formula and space group has been made, but this one began from another, predicted structure, and needn't have the same arrangement of atoms.", "r²SCAN can choose the wrong magnetic order, or give one to a crystal that really has none."], "caution": "Some of these results are doubtful; see the notes after them.", "values": {"gap_slope_with_pressure_meV_per_GPa": null, "gap_slope_with_log_volume_eV": null, "least_direct_gap_slope_with_log_volume_eV": 2.36, "log_moment_slope_with_log_volume": 0.11, "hydrostatic_bulk_modulus_GPa": 57.1}, "measured": ["Measured: bulk modulus 68 GPa (γ, third-order Birch-Murnaghan fit, B' = 3.1, high-pressure powder XRD).", "Measured: bulk modulus 62 GPa (γ, second-order Birch-Murnaghan fit, B' fixed at 4, high-pressure powder XRD).", "Measured: bulk modulus 67 GPa (α, second-order Birch-Murnaghan fit, B' fixed at 4, high-pressure powder XRD)."], "structure": {"cell": {"a": 5.183, "b": 5.304, "c": 5.775, "alpha": 113.23, "beta": 92.8, "gamma": 96.07}, "sites": [["Cu", "2i", 0.2389, 0.0418, 0.1485], ["Mo", "2i", 0.2418, 0.4452, 0.7951], ["O", "2i", 0.0743, 0.7356, 0.2177], ["O", "2i", 0.159, 0.7697, 0.7995], ["O", "2i", 0.3414, 0.263, 0.4998], ["O", "2i", 0.4005, 0.306, 0.0285]], "relaxed_in": "r²SCAN", "starting_structure": "a calculated one from the Open Quantum Materials Database"}, "ground_state": {"method": "r²SCAN", "program": "dft", "energy_above_hull_meV_per_atom": 28, "band_gap_eV": 1.38, "magnetic_order": "antiferromagnetic"}, "notes_on_the_results": {"notes": ["With 2% less and more volume (steps of 0.02 in ln V), and the shape and atoms relaxed, in the same magnetic order, the pressure changes by +1.29 and −0.99 GPa, which is a bulk modulus of 57.1 GPa. Each 1% of volume changes a by 0.62%, b by 0.16% and c by 0.24%, and the angles too.", "The r²SCAN gap changes by −53 meV when squeezed and by +16 meV when stretched. Those make no single slope, as the bottom of the conduction bands moves to another k-point when squeezed. The squeezed side alone gives a dE/d ln V of 2.66 eV and the stretched side 0.78, and neither counts as a result.", "The least direct gap changes by −50 meV when squeezed and by +44 meV when stretched, so its dE/d ln V is 2.36 eV and its dE/dP is −41.3 meV per GPa.", "The integral of the spin density's size, which is 0.17 μB per atom, changes by −0.20% when squeezed and by +0.23% when stretched, so d ln m/d ln V is 0.11.", "The remaining notes are on the crystal's structure and ground state.", "The crystal lies 28 meV per atom above another structure of this formula, a measured one (COD 1535336) in space group P-1 too but with its atoms arranged differently.", "Without a U, the gap in r²SCAN of a compound with moments on an open d shell can be several times too narrow."]}, "run_times": {"this_property": ["r²SCAN relaxation in a fixed cell, 11 runs (24 atoms, 147 k-points, spin-polarised): from 36 s (2 steps) to 73 s (6 steps) on 16 vCPUs (AMD EPYC), summing to 10 min.", "r²SCAN single point with band energies, 3 runs (24 atoms, 147 k-points, bands at 68 k-points, spin-polarised): 27 to 39 s each on 16 vCPUs (AMD EPYC), summing to 1.7 min.", "Together these used 3.2 vCPU-hours."]}}